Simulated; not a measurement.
{"formula": "NaInSnS4", "space_group": "I-4", "property": "point defect", "of": {"defect": "In on Na's site"}, "method": {"name": "HSE06 supercell at one k-point, with the atoms held where r²SCAN+rVV10 left them after a search in PBEsol, and corrected for its size", "program": "VASP 6.6.1, with our DFT code for the band gap and the permittivities, and pydefect 0.10.1 for the correction"}, "notes": ["Charges from +2 to 0 were calculated, in a supercell of 56 atoms whose images lie 12.8 Å apart. There, at one mean-value k-point, away from Γ, VASP relaxed nine defect structures with PBEsol, and then, with r²SCAN+rVV10, the best at each charge that the defect held. A relaxation stops, often at its first step in the second functional, once it is predicted to gain under 4 meV more in the first or 8 meV in the second, and that gain is counted. One that runs out of steps may have up to 50 meV left. The size correction (after Kumagai and Oba) uses a static permittivity of 7.5 to 9.8 by axis.", "VASP then ran HSE06 on three of the defect's structures and on the perfect cell, with the atoms held. Those are the states that were stable in r²SCAN or might become so, and the hybrid hasn't tested any other charge. The valence-band top is the perfect cell's highest level, moved by r²SCAN's step from its k-point to the true top, and the gap of 3.2 eV is HSE06's by our DFT code. These values leave out spin–orbit coupling, which hardly changes the ground state's gap.", "Only the nearest neighbours are listed, so longer bonds may be left out.", "The remaining notes are on the crystal's structure and ground state.", "The gap in r²SCAN+rVV10 is typically 20 to 30% too narrow, by our tests."], "caution": "Some of these results are doubtful; see the notes after them.", "values": {"host_band_gap_eV": 3.17, "stable_charges": [2, 1, 0], "further_charges_may_be_stable": true, "transition_levels": [{"charges": "+2/+1", "above_valence_band_eV": 1.61, "below_conduction_band_eV": 1.56}, {"charges": "+1/0", "above_valence_band_eV": 1.72, "below_conduction_band_eV": 1.46}]}, "structure": {"cell": {"a": 6.399, "c": 8.996}, "sites": [["Na", "2a", 0, 0, 0], ["In", "2c", 0, 0.5, 0.25], ["Sn", "2b", 0, 0, 0.5], ["S", "8g", 0.2242, 0.2227, 0.3563]], "relaxed_in": "r²SCAN+rVV10", "starting_structure": "a calculated one from the Alexandria database"}, "ground_state": {"method": "r²SCAN+rVV10", "program": "our DFT code", "energy_above_hull_meV_per_atom": 81, "magnetic_order": "none"}, "notes_on_the_results": {"notes": ["As the Fermi level rises through the gap, the defect's charge goes from +2 to +1, then 0. (+2/+1) lies 1.61 eV above the valence-band top and 1.56 eV below the conduction-band bottom. (+1/0) lies 1.72 eV above the valence-band top and 1.46 eV below the conduction-band bottom. No negative state was found to be stable in the gap.", "Counting from the valence-band top, the study from r²SCAN+rVV10's energies, in the same gap, has (+2/+1) at 1.59 eV; (+1/0) at 1.77 eV.", "At a charge of +2, it has 6 S at 2.62 to 2.98 Å, where Na had 4 S at 2.82 Å, and lies 0.7 Å off the site. At a charge of +1, with one unpaired electron and 45% of the atoms' spin on one In, it has 4 S at 2.75 Å, where Na had 4 S at 2.82 Å. At a charge of 0, it has 4 S at 2.99 Å, where Na had 4 S at 2.82 Å.", "No run was made at a negative charge, since the search stops where PBEsol shows no level of the defect's own for more electrons, so such a state isn't ruled out.", "The charge +1 is stable by only 0.05 eV, which is within this method's error, so it may not be stable at all. HSE06 often makes so wide a gap too narrow, by a few tenths of an eV or, in the widest, by over 2 eV, so levels may lie further from one edge or both than is given, and one just inside the true gap may be missed.", "The remaining notes are on the crystal's structure and ground state.", "The crystal lies 81 meV per atom above another structure of this formula, one from our own calculations in space group P2/m."], "on_the_method": {"known_error": "This sort of defect wasn't checked systematically, but donors' levels deeper than 0.1 eV were 0.3 eV from measured ones on average, and anion vacancies' 0.5 eV."}}, "run_times": {"this_property": ["Our DFT code, r²SCAN single point, 2 runs (7 atoms): 8 s (4×4×4 k-mesh) and 12 s (192 k-points) on 4 vCPUs (Intel Xeon).", "Our DFT code, r²SCAN single point with band energies, 3 runs (7 atoms): from 6 s (4×4×4 k-mesh, bands at 3 k-points) to 17 s (4×4×4 k-mesh, bands at 75 k-points) on 4 vCPUs (Intel Xeon), summing to 31 s.", "Our DFT code, HSE06 single point with band energies (7 atoms, 4×4×4 k-mesh, bands at 2 k-points): 33 s on 16 vCPUs (Intel Xeon).", "Our DFT code, r²SCAN DFPT Γ-point phonons, permittivity and Born charges with their ground state (7 atoms, 75 k-points, further k-points of its own for the field's response): 21 s on 16 vCPUs (Intel Xeon).", "pydefect, finite-size charge corrections, 10 runs: 2 to 3 s each on 4 vCPUs (AMD EPYC), summing to 25 s.", "Its runs, timed or not, include those on the perfect crystal, and the semilocal search for the defect's structures."]}}